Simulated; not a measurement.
{"formula": "HgZnTe2", "space_group": "Pmc2_1", "property": "dielectric response", "method": {"name": "r²SCAN perturbation theory for the field, and r²SCAN+rVV10 finite displacements for the vibrations, at 0 K", "program": "dft", "known_error": "In our tests against measurements, in r²SCAN, electronic permittivities of main-group and closed-shell compounds were typically 4% too high (65 crystals), and static ones under 20 were 4% off (85, mostly measured at room temperature)."}, "notes": ["In our tests on crystals that have gaps under 1.5 eV and no Pb or Bi, the electronic permittivity was up to 40% off.", "The indices and the reflectance, at normal incidence, hold well below the gap and above the vibrations, and the polarisability is by Clausius and Mossotti's relation. A single permittivity is a mean over directions, and the single index and the reflectance follow from the mean electronic permittivity. The principal indices are listed lowest first, and the birefringence is their spread.", "Tensors have x along a and y in the plane of a and b, and a Born tensor is that of the atom at its site's listed position, with a row for each direction of the field. An element's sites are numbered in the structure's order.", "The listed frequencies are harmonic, at Γ and transverse, with each degenerate set given once. Stability away from Γ wasn't calculated.", "The static permittivity is for a cell that keeps its shape, so it leaves out any part from a piezoelectric strain.", "The remaining notes are on the crystal's structure and ground state.", "The ground state's two gaps alone don't show whether spin–orbit coupling has inverted the bands.", "Without spin–orbit coupling, a narrow gap in r²SCAN+rVV10 of a compound of Sb, Te, Hg or Tl can be too wide as well as too narrow.", "With spin–orbit coupling a gap in r²SCAN+rVV10 is usually too narrow, unless the bands are inverted, so it needn't be nearer the real one than the gap without."], "caution": "Some of these results are doubtful; see the notes after them.", "structure": {"cell": {"a": 4.421, "b": 7.71, "c": 7.327}, "sites": [["Hg", "2a", 0, 0.1731, 0], ["Zn", "2b", 0.5, 0.3364, 0.4907], ["Te", "2a", 0, 0.1769, 0.3834], ["Te", "2b", 0.5, 0.3497, 0.8512]], "relaxed_in": "r²SCAN+rVV10", "starting_structure": "a calculated one from the Alexandria database"}, "values": {"static_permittivity": 14.5, "electronic_permittivity": 9.82, "ionic_permittivity": 4.71, "refractive_index": 3.13, "principal_refractive_indices": [3.124, 3.129, 3.148], "birefringence": 0.024, "reflectance_below_the_gap": 0.266, "electronic_polarisability_Å3_per_formula_unit": 22.2, "static_permittivity_tensor": [[15.1, 0, 0], [0, 13.5, 0], [0, 0, 14.9]], "electronic_permittivity_tensor": [[9.76, 0, 0], [0, 9.79, 0], [0, 0, 9.91]], "born_charges_e": [{"site": "Hg", "mean": 2.64, "tensor": [[2.59, 0, 0], [0, 2.58, -0.12], [0, 0.13, 2.74]]}, {"site": "Zn", "mean": 2.04, "tensor": [[1.99, 0, 0], [0, 1.97, -0.15], [0, 0.15, 2.15]]}, {"site": "Te1", "mean": -2.26, "tensor": [[-2.23, 0, 0], [0, -2.24, -0.04], [0, 0.02, -2.32]]}, {"site": "Te2", "mean": -2.41, "tensor": [[-2.35, 0, 0], [0, -2.31, -0.01], [0, -0.08, -2.57]]}], "infrared_active_frequencies_cm-1": [22, 27, 41, 46, 87, 110, 115, 124, 128, 129, 136, 145, 167, 173, 173, 180, 181], "permittivity_that_each_adds": [0.12, 0.69, 0.02, 0.39, 0.43, 0.14, 0.04, 0.7, 0.13, 0.31, 0.48, 0.02, 0.16, 0.4, 0.04, 0.37, 0.26], "other_optical_frequencies_cm-1": [19, 35, 121, 172], "highest_polar_longitudinal_frequency_cm-1": 192}, "ground_state": {"method": "r²SCAN+rVV10", "program": "dft", "energy_above_hull_meV_per_atom": 13, "magnetic_order": "none"}, "notes_on_the_results": {"notes": ["The least direct gap is only 0.55 eV in r²SCAN+rVV10, whose gaps are usually too narrow, so the electronic permittivity and the figures that grow with it may be too large. In our tests r²SCAN's ε∞ was 7% above measurement in GaAs, but 29% in Cu₂O, whose band edge has d states.", "Of the 4.71 that the ions add to the mean permittivity, 0.70 comes from the vibration at 124 cm⁻¹ (kinetic energy 72% Te and 25% Hg), 0.69 from that at 27 cm⁻¹ (39% Te, 36% Hg and 25% Zn) and 0.48 from that at 136 cm⁻¹ (80% Te and 13% Hg). The lowest vibration that adds 0.1 or more is at 22 cm⁻¹ (62% Hg and 31% Te), and adds 0.12. The polar vibrations' mean frequency, weighted by what each adds and taken over inverse squares, is 54 cm⁻¹.", "The lowest optical vibration's kinetic energy is 73% Hg and 27% Te, and the highest one's 53% Zn and 47% Te.", "The lowest frequency is too near zero to tell whether the crystal would distort, since for such a vibration a real one under 20 cm⁻¹ can't be told from an imaginary one.", "Spin–orbit coupling may invert the bands, and these values, which leave it out, could then be far off.", "The remaining notes are on the crystal's structure and ground state.", "Another structure of this formula, one built by analogy in space group I-42d, lies 10 meV per atom below the crystal."]}, "run_times": {"this_property": ["r²SCAN+rVV10 finite-difference Γ-point phonons with their ground state (8 atoms, 160 k-points): 3.3 min on 16 vCPUs (Intel Xeon).", "r²SCAN DFPT permittivity and Born charges with their ground state (8 atoms, 160 k-points, further k-points of its own for the field's response): 44 s on 16 vCPUs (AMD EPYC).", "Together these used 65 vCPU-minutes."]}}